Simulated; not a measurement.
{"fragment": "Mo(NH2)I4", "formula": "MoH2NI4", "face": "β-Mo₂N(001)", "about": "Part of a network of reactions for the thermal atomic layer deposition of Mo2N on itself. The slab was cut from the crystal at rev-vdW-DF2's lattice (a = 4.244, c = 7.987 Å), and is 10.3 Å thick, with its lowest 67% of atoms held and Mo and N outermost. In rev-vdW-DF2 it had the lowest surface energy of 12 endings with the film's own formula, of 8 low-index faces that aren't polar, each in its smallest cell. In rev-vdW-DF2's tests of this slab with Cl, CO and an adatom, a finer k-mesh than the energies' moved an energy of adsorption by up to 0.03 eV (1.3%), a wider cell (where the site was the same) by 0.01 eV (0.4%), and more held layers by 0.01 eV (0.6%), where the percentages are of those energies' mean size. In rev-vdW-DF2 3.5% of the bulk crystal's phonon modes are imaginary, down to 125i cm⁻¹, so it may distort, though this slab didn't. By that functional's static energies this ending would take up more N wherever the film is stable, so a lone fragment here binds to a face that would probably be partly covered. Vibrations are taken on a rigid slab, so by the reduced mass the stretch of a bond to one of its N, other than H's, can be a quarter or more too low. The film is taken to be this form of the crystal, though it may grow in another, or be amorphous.", "method": "Plane-wave PAW DFT. rev-vdW-DF2 made the structures and vibrations, from starts that learned potentials proposed, and r²SCAN+rVV10, optB88-vdW and RPBE are single points on those structures. optB88-vdW is close kin to rev-vdW-DF2, so their agreement shows little, and RPBE has no dispersion, so it binds large fragments too weakly. A star marks what is adsorbed. Each fragment is alone in its cell on a clean face, where a film that grows is crowded and rough. Energies are electronic, with no zero-point energy unless they say so. The slab is Mo72N36, with its lowest 72 atoms held, in a cell of 1.08 nm² by 27.5 Å, with a dipole correction. Its k-mesh is 2×2 shifted for structures and 3×3 shifted for energies, which are extrapolated from a Gaussian smearing of 0.2 eV. Each energy had a search for lower electronic states. rev-vdW-DF2's also tested for a magnet, and the other methods have spin only where it found one. Free molecules and solids were relaxed in rev-vdW-DF2 too, in cells and meshes of their own, and each method has one cutoff for them and the slab. Atoms count as bonded within 1.22 times the sum of their covalent radii plus 0.1 Å, and hollows of different stacking aren't told apart. Wavenumbers are with the slab held still, so by the reduced mass the stretch of a bond to one of its atoms is too low, by up to about half where that atom is much the lighter.", "search": "The learned potential PET-MAD relaxed 112 starts, which were made by docking it at random sites. It then tried 96 changes to the lowest. Another learned potential relaxed 144 more starts. DFT relaxed 6 of the proposed structures. Its state came from none of those searches' starts, but from a second search or a saddle's descent.", "known_errors": ["Against 9 binding energies of H, O and small molecules on Ru, Rh and Ir, derived from measurements, the mean absolute error was 0.33 eV (29% of the mean size) in rev-vdW-DF2, 0.49 (43%) in r²SCAN+rVV10, 0.33 (29%) in optB88-vdW and 0.29 (25%) in RPBE. In rev-vdW-DF2, all of them were too strong. RPBE's error is mostly that of NH₃ and two alkanes, which it binds too weakly or not at all. In rev-vdW-DF2, 7 differences between them of over 0.2 eV (0.61 on average) were 25% off, and 100% had the right sign. So rev-vdW-DF2 missed our pass mark (0.2 eV and 25%, with differences under 50% off and 85% right in sign). Trends between faces are barely tested. No measured case had a halogen, a precursor or a large ligand, or was on Mo or a compound.", "In all 26 whole reactions that were checked against tabulated enthalpies (of metal halides, carbonyls and RuO₄), all four methods put the way from the gaseous precursor to the film too far uphill, by a mean 1.6 to 1.9 eV a molecule (47% to 57% of the mean size). Their spread doesn't show this error, and how it's shared among the steps is unknown.", "A random 75 early fragments were searched again, about three times as hard and from another seed. In rev-vdW-DF2 that found a state over 0.1 eV lower (3% of a mean formation energy) in 6 of them, by at most 0.8 eV. The larger ones among them had had about 50 to 65 starts on PET-MAD, where later ones have 112."], "first_starts_that_became_something_else_on_PET-MAD": {"Mo(NH2)I3* + I*": 25, "Mo(NH2)I2* + 2 I*": 21, "Mo(NH2)I* + 3 I*": 21, "Mo(NH2)* + 4 I*": 5, "others": 3}, "formation_energy_eV": {"reaction": "Mo(solid) + 4 HI(g) + NH3(g) → Mo(NH2)I4* + 2.5 H2(g)", "rev-vdW-DF2": -8.26, "r²SCAN+rVV10": -8.94, "optB88-vdW": -8.5, "RPBE": -5.28, "range": "3.66 eV, 47% of their mean size (0.68 eV without RPBE)", "signs": "agree"}, "in_rev-vdW-DF2": {"bonded": "Mo to 3 Mo and 1 N; I to 3 Mo; I to 2 Mo; I to 4 Mo; N to 1 Mo", "bonds_to_the_slab_Å": {"Mo1–N(s)": [2.13], "Mo1–Mo(s)": [2.49, 3.02, 3.11], "I2–Mo(s)": [2.8, 3.35, 3.35], "I3–Mo(s)": [2.86, 2.94], "I4–Mo(s)": [2.85, 2.96, 3.4, 3.4], "N6–Mo(s)": [2.15]}, "own_bonds_Å": {"Mo1–I2": 2.88, "Mo1–I3": 2.95, "Mo1–I4": 2.99, "Mo1–I5": 2.8, "Mo1–N6": 2.15, "N6–H7": 1.03, "N6–H8": 1.03}, "bader_charge_e": -1.02, "bader_charges_e": {"Mo1": 0.95, "I2": -0.33, "I3": -0.35, "I4": -0.35, "I5": -0.49, "N6": -1.17, "H7": 0.35, "H8": 0.36}, "work_function_eV": {"clean": 4.15, "with_it": 4.89}, "d_band_centre_of_the_bonded_atoms_when_clean_eV": -0.3, "largest_move_of_a_slab_atom_Å": 0.19, "wavenumbers_cm-1": "25 35 43 55 63 72 74 82 104 114 117 123 140 168 226 245 413 492 612 740 781 1507 3322 3395", "poses_and_their_eV_above_it_on_the_structures_mesh": [["Mo to 3 Mo and 1 N; I to 3 Mo; I to 2 Mo; I to 4 Mo; N to 1 Mo", 0.0], ["Mo to 3 Mo and 1 N; I to 2 Mo; I to 3 Mo (×2); N to 1 Mo", 0.09]], "structure_Å": "Mo1 0.00 0.00 1.76; I2 -0.02 -2.85 2.19; I3 -0.60 2.87 2.09; I4 2.92 0.56 2.04; I5 0.18 -0.02 4.55; N6 -2.11 -0.38 1.90; H7 -2.66 0.44 2.15; H8 -2.37 -1.13 2.55; Mo(s) 0.99 -0.90 -0.34; N(s) -0.62 0.71 -0.15; Mo(s) -2.13 -0.88 -0.19; Mo(s) 0.98 2.21 -0.20; Mo(s) -2.03 -3.83 -0.30; Mo(s) 0.89 -3.84 -0.26; Mo(s) -2.03 2.21 -0.40; Mo(s) 3.92 2.08 -0.29; Mo(s) 3.96 -0.77 -0.25"}, "doubts": ["Some of these results are doubtful; see the notes after them."], "notes_on_the_results": {"doubts": ["In DFT 4 of its 6 starts didn't stay whole, and the lowest of those became Mo(NH2)I* + 3 I*, so this minimum may be a high and short-lived one, whose energy is no guide to how strongly the face binds it."]}, "run_times": ["a search for a fragment's poses with the learned potential PET-MAD (116 atoms): 1,170 s on 16 vCPUs (AMD EPYC).", "relaxations with a learned potential, and not DFT (116 atoms): 24 s on one shared H100.", "rev-vdW-DF2 relaxation of a slab, 7 runs (108 to 116 atoms): 56 to 2,478 s each on 16 vCPUs (AMD EPYC, Intel Xeon).", "rev-vdW-DF2 single point on a slab, with a search for lower electronic states, 4 runs (108 to 116 atoms): 31 to 1,487 s each on 16 vCPUs (AMD EPYC, Intel Xeon).", "r²SCAN+rVV10 single point on a slab, with a search for lower electronic states, 2 runs (108 to 116 atoms): 227 to 284 s each on 16 vCPUs (AMD EPYC).", "optB88-vdW single point on a slab, with a search for lower electronic states, 2 runs (108 to 116 atoms): 95 to 118 s each on 16 vCPUs (AMD EPYC, Intel Xeon).", "RPBE single point on a slab, with a search for lower electronic states, 2 runs (108 to 116 atoms): 71 to 122 s each on 16 vCPUs (AMD EPYC, Intel Xeon).", "rev-vdW-DF2 force constants of an adsorbate by finite differences in the DFT code, 2 runs (116 atoms): 559 to 914 s each on 16 vCPUs (AMD EPYC, Intel Xeon)."]}